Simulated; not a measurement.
{"material": "amorphous Ca₀.₆Si₀.₄O₁.₄ on Si", "family": "amorphous insulators on silicon, germanium and other cubic channels", "design": {"channel": "Si", "host": "Ca", "guest": "Si", "share": 0.4, "nitrogen": 0}, "what": "one periodic stack of amorphous Ca₀.₆Si₀.₄O₁.₄ and Si(001), with two interfaces", "formula": "Ca31O89Si109", "method": "A stack is periodic, with two abrupt interfaces on Si(001), and has no native oxide, interlayer, hydrogen or fixed charge. The insulator has just enough extra anions to take the electrons of the faces' cut bonds. The insulator was melted and quenched between the faces by the learned potential PET-MAD, with every mass set to 25 u, under restraints that keep the channel whole, its back bonds free of anions, the anions apart and the film unpolarised. Then r²SCAN relaxed it for up to about eight steps at one k-point, with the channel's inner planes held, and lined up the two sides by the potentials at their atoms. The insulator's edges are medians over 6 cells of the glass alone, which PET-MAD quenched and r²SCAN relaxed. They are from PBE0 with 1/ε∞ of exact exchange, in one snapshot of PET-MAD's zero-point and 300 K vibrations. The channel's edges are HSE06's at r²SCAN's lattice, with the valence edge raised as spin–orbit coupling raises r²SCAN's. The code is our DFT code, but for the channel's lattice and spin–orbit shift and the glass's ε∞, which are VASP's.", "check_against_measurements": {"summary": "This method failed its check, against internal photoemission from one group on 12 channels and photoemission from seven groups on silicon. Between channels, a change in the insulator's conduction edge over the channel's valence edge was 0.68 eV off (root mean square), where 0.5 was allowed and predicting no change gives 0.70. A change of insulator was 0.69 eV off for electrons, against 0.64, and 0.87 for holes, against 0.92. Without silica, both were about twice as far off as predicting no change. Against internal photoemission, the conduction edges of insulators other than silica lay 0.5 eV too low on silicon, on average, and 0.5 eV too high on germanium. Barriers for holes were 0.7 eV too high on average, and Al₂O₃'s and HfO₂'s on silicon 0.9 to 2.3 eV too high. Nine of the alloy channels weren't compared, SiGe among them. The channel's gap, which the barrier for electrons subtracts, is unchecked, as are the density, the permittivity and the bonds.", "properties": {}}, "caveats": ["The potential feels no long-range field, and it sets where the ions near the interface end up, and so the interface's dipole. Melting eight pairs again in r²SCAN moved their mean barriers by up to 0.7 eV, and the standard errors leave that out.", "A stack has a gap if r²SCAN gives it over 0.3 eV at its one k-point. The others are averaged in, and the mean is unsound if they are the majority.", "By our own rule, a cell is partly crystallised if its cations' strongest Bragg peak is over half a perfect crystal's. Glassy ones have 0.15 to 0.4 of it, and some lie between.", "The hybrid's gaps of these glasses can miss those of real films by about 2 eV either way. Silica's is 9.9 eV against a measured 8.9 (Afanas'ev and Stesmans, 2000)."], "this_stack": {"electron_barrier_ev": 2.328, "hole_barrier_ev": 3.33, "r2scan_gap_at_one_k_point_ev": 1.047}, "mean_of_all_stacks": {"electron_barrier_ev": 1.886, "hole_barrier_ev": 3.772, "percent_with_a_gap": 100.0}, "partly_crystallised": false, "strongest_bragg_peak_of_the_cations": 0.179, "mean_atom_of_the_channel_faces": {"bonds_to_insulator_anions": 2.0, "bonds_to_insulator_cations": 0.0, "bonds_along_the_face": 0.0, "share_with_under_four_bonds": 0.0}, "largest_force_left_ev_angstrom": 0.057, "quench_ps": 13.8, "structure_from_learned_potential": {"lattice_angstrom": [[10.88, 0.0, 0.0], [0.0, 10.88, 0.0], [0.0, 0.0, 32.943]], "sites_fractional": [["Si", 0.0287, 0.0274, 0.4167], ["Si", 0.2461, 0.2244, 0.414], ["Si", 0.9865, 0.4821, 0.4184], ["Si", 0.2706, 0.7757, 0.414], ["Si", 0.4759, 0.978, 0.4099], ["Si", 0.7776, 0.274, 0.4133], ["Si", 0.5141, 0.5146, 0.4166], ["Si", 0.7269, 0.7202, 0.4165], ["Si", 0.1304, 0.374, 0.3762], ["Si", 0.3727, 0.119, 0.3683], ["Si", 0.1253, 0.88, 0.3733], ["Si", 0.3733, 0.6246, 0.3743], ["Si", 0.6237, 0.3731, 0.3743], ["Si", 0.8841, 0.1287, 0.3735], ["Si", 0.6303, 0.8725, 0.3743], ["Si", 0.8784, 0.6224, 0.3751], ["Si", 0.0045, 0.2546, 0.3313], ["Si", 0.2466, 0.9967, 0.3287], ["Si", 0.0007, 0.7499, 0.3326], ["Si", 0.2486, 0.5009, 0.3324], ["Si", 0.5021, 0.249, 0.331], ["Si", 0.7524, 0.0027, 0.3326], ["Si", 0.5009, 0.7494, 0.3316], ["Si", 0.7504, 0.4995, 0.3318], ["Si", 0.125, 0.125, 0.289], ["Si", 0.375, 0.375, 0.289], ["Si", 0.125, 0.625, 0.289], ["Si", 0.375, 0.875, 0.289], ["Si", 0.625, 0.125, 0.289], ["Si", 0.875, 0.375, 0.289], ["Si", 0.625, 0.625, 0.289], ["Si", 0.875, 0.875, 0.289], ["Si", 0.0, 0.0, 0.2477], ["Si", 0.25, 0.25, 0.2477], ["Si", 0.0, 0.5, 0.2477], ["Si", 0.25, 0.75, 0.2477], ["Si", 0.5, 0.0, 0.2477], ["Si", 0.75, 0.25, 0.2477], ["Si", 0.5, 0.5, 0.2477], ["Si", 0.75, 0.75, 0.2477], ["Si", 0.125, 0.375, 0.2064], ["Si", 0.375, 0.125, 0.2064], ["Si", 0.125, 0.875, 0.2064], ["Si", 0.375, 0.625, 0.2064], ["Si", 0.625, 0.375, 0.2064], ["Si", 0.875, 0.125, 0.2064], ["Si", 0.625, 0.875, 0.2064], ["Si", 0.875, 0.625, 0.2064], ["Si", 0.0, 0.25, 0.1651], ["Si", 0.25, 0.0, 0.1651], ["Si", 0.0, 0.75, 0.1651], ["Si", 0.25, 0.5, 0.1651], ["Si", 0.5, 0.25, 0.1651], ["Si", 0.75, 0.0, 0.1651], ["Si", 0.5, 0.75, 0.1651], ["Si", 0.75, 0.5, 0.1651], ["Si", 0.125, 0.125, 0.1238], ["Si", 0.375, 0.375, 0.1238], ["Si", 0.125, 0.625, 0.1238], ["Si", 0.375, 0.875, 0.1238], ["Si", 0.625, 0.125, 0.1238], ["Si", 0.875, 0.375, 0.1238], ["Si", 0.625, 0.625, 0.1238], ["Si", 0.875, 0.875, 0.1238], ["Si", 0.0031, 0.9971, 0.0817], ["Si", 0.2513, 0.2475, 0.0821], ["Si", 0.0011, 0.4993, 0.0823], ["Si", 0.2486, 0.7494, 0.0819], ["Si", 0.5061, 0.9955, 0.0836], ["Si", 0.7438, 0.2557, 0.0845], ["Si", 0.5, 0.498, 0.0819], ["Si", 0.7545, 0.7482, 0.0819], ["Si", 0.1252, 0.3717, 0.0404], ["Si", 0.3776, 0.1159, 0.0436], ["Si", 0.1207, 0.8673, 0.0383], ["Si", 0.3754, 0.6214, 0.0408], ["Si", 0.6194, 0.3712, 0.0398], ["Si", 0.8715, 0.131, 0.0468], ["Si", 0.6368, 0.878, 0.0407], ["Si", 0.8817, 0.6274, 0.0401], ["Si", 0.9684, 0.2688, 0.0037], ["Si", 0.2761, 0.9696, 0.0026], ["Si", 0.0181, 0.7266, 0.9921], ["Si", 0.2276, 0.5171, 0.0001], ["Si", 0.514, 0.2181, 0.0005], ["Si", 0.7418, 0.0318, 0.0017], ["Si", 0.4921, 0.7659, 0.0042], ["Si", 0.7708, 0.4807, 0.0037], ["O", 0.5045, 0.4887, 0.5611], ["Ca", 0.9548, 0.1859, 0.7418], ["O", 0.0447, 0.4583, 0.7753], ["O", 0.0024, 0.1947, 0.9613], ["Ca", 0.8768, 0.5082, 0.5878], ["O", 0.6632, 0.6366, 0.8924], ["Ca", 0.2397, 0.218, 0.9443], ["O", 0.7598, 0.7899, 0.7826], ["O", 0.8009, 0.3006, 0.7842], ["Si", 0.1847, 0.4677, 0.6272], ["O", 0.8754, 0.3799, 0.9895], ["Ca", 0.1092, 0.0405, 0.8425], ["O", 0.5394, 0.1994, 0.5116], ["O", 0.9422, 0.988, 0.6308], ["O", 0.7233, 0.2142, 0.4568], ["O", 0.4964, 0.4928, 0.4643], ["Ca", 0.3646, 0.387, 0.5036], ["O", 0.1557, 0.8715, 0.6292], ["O", 0.205, 0.2034, 0.8791], ["Ca", 0.2832, 0.0513, 0.7336], ["O", 0.3631, 0.3848, 0.8868], ["Ca", 0.2955, 0.0541, 0.6337], ["Si", 0.8958, 0.1206, 0.932], ["O", 0.6413, 0.9569, 0.5772], ["O", 0.234, 0.55, 0.5117], ["Ca", 0.6285, 0.7195, 0.8311], ["Ca", 0.3562, 0.0899, 0.5032], ["Ca", 0.6336, 0.3197, 0.5623], ["O", 0.4841, 0.1209, 0.7573], ["Si", 0.26, 0.311, 0.7057], ["O", 0.3484, 0.2086, 0.6841], ["O", 0.677, 0.8974, 0.8649], ["Si", 0.3614, 0.4986, 0.92], ["Si", 0.0561, 0.3618, 0.8134], ["O", 0.2232, 0.3598, 0.5953], ["Ca", 0.78, 0.8409, 0.6251], ["O", 0.2268, 0.8678, 0.8661], ["Si", 0.5056, 0.8827, 0.5733], ["O", 0.7869, 0.1546, 0.5596], ["O", 0.8636, 0.9185, 0.5528], ["O", 0.0388, 0.2145, 0.8069], ["Ca", 0.5846, 0.2358, 0.904], ["O", 0.0381, 0.5422, 0.4613], ["O", 0.9902, 0.8051, 0.764], ["O", 0.554, 0.7223, 0.9608], ["O", 0.2594, 0.957, 0.7937], ["Ca", 0.6869, 0.6364, 0.7227], ["O", 0.3835, 0.8633, 0.9899], ["O", 0.131, 0.1281, 0.5939], ["Si", 0.135, 0.6333, 0.4883], ["Si", 0.1496, 0.2563, 0.5678], ["Ca", 0.5799, 0.5603, 0.6266], ["O", 0.8938, 0.6259, 0.7225], ["Si", 0.8718, 0.8931, 0.7814], ["Si", 0.6096, 0.6045, 0.9357], ["O", 0.1541, 0.2447, 0.7311], ["O", 0.589, 0.1027, 0.8302], ["Si", 0.7439, 0.3275, 0.6705], ["Ca", 0.6284, 0.5932, 0.5121], ["O", 0.9369, 0.6662, 0.8604], ["Ca", 0.358, 0.8818, 0.9183], ["O", 0.3814, 0.223, 0.8263], ["Si", 0.3059, 0.8505, 0.8233], ["O", 0.0608, 0.7251, 0.5182], ["O", 0.206, 0.7192, 0.4542], ["O", 0.3281, 0.2558, 0.4526], ["O", 0.5044, 0.7705, 0.5417], ["Ca", 0.9197, 0.195, 0.6144], ["O", 0.1383, 0.1262, 0.4289], ["O", 0.2361, 0.2294, 0.5296], ["O", 0.9667, 0.4001, 0.8502], ["O", 0.9205, 0.947, 0.8241], ["O", 0.9682, 0.7678, 0.9495], ["O", 0.3945, 0.9815, 0.5693], ["Si", 0.6956, 0.3843, 0.805], ["O", 0.3974, 0.9114, 0.6834], ["O", 0.5632, 0.3221, 0.7889], ["O", 0.6286, 0.1242, 0.9892], ["O", 0.4941, 0.6824, 0.6847], ["O", 0.3132, 0.6294, 0.9064], ["O", 0.1274, 0.6208, 0.9869], ["O", 0.8268, 0.0134, 0.9609], ["Ca", 0.2657, 0.7283, 0.6689], ["O", 0.5253, 0.0535, 0.4506], ["Ca", 0.1435, 0.6727, 0.8685], ["O", 0.2044, 0.3955, 0.8269], ["O", 0.2882, 0.7071, 0.8109], ["Ca", 0.9001, 0.605, 0.7963], ["O", 0.2429, 0.0187, 0.9581], ["O", 0.1962, 0.4042, 0.6727], ["O", 0.3435, 0.4038, 0.7334], ["O", 0.748, 0.3495, 0.6212], ["O", 0.7496, 0.7298, 0.4644], ["O", 0.4492, 0.251, 0.9585], ["O", 0.6959, 0.5315, 0.7929], ["Ca", 0.8735, 0.8504, 0.8887], ["Si", 0.5021, 0.1883, 0.8], ["Si", 0.556, 0.9769, 0.8584], ["O", 0.122, 0.0195, 0.6901], ["O", 0.5033, 0.4996, 0.936], ["Si", 0.623, 0.1252, 0.4798], ["O", 0.751, 0.649, 0.6131], ["O", 0.6671, 0.446, 0.6897], ["O", 0.7928, 0.2135, 0.9151], ["O", 0.3719, 0.8824, 0.43], ["Si", 0.5119, 0.824, 0.6694], ["O", 0.7253, 0.539, 0.9598], ["O", 0.8877, 0.3042, 0.684], ["Ca", 0.0091, 0.4638, 0.6996], ["O", 0.6702, 0.2037, 0.6848], ["O", 0.8827, 0.373, 0.4338], ["O", 0.0431, 0.5091, 0.6287], ["O", 0.9645, 0.0533, 0.8958], ["Si", 0.7517, 0.0153, 0.5481], ["O", 0.4924, 0.0319, 0.8983], ["O", 0.0107, 0.3087, 0.5606], ["Ca", 0.5191, 0.3092, 0.7176], ["Ca", 0.9005, 0.829, 0.4915], ["Ca", 0.8374, 0.5, 0.8895], ["Ca", 0.0642, 0.9328, 0.5712], ["Si", 0.2851, 0.2991, 0.8542], ["O", 0.5003, 0.812, 0.6188], ["O", 0.6187, 0.6201, 0.4125], ["O", 0.9732, 0.9805, 0.4583], ["Si", 0.0501, 0.9317, 0.6596], ["O", 0.6963, 0.3627, 0.8543], ["O", 0.7032, 0.0152, 0.5009], ["O", 0.4577, 0.8749, 0.8362], ["O", 0.8414, 0.0061, 0.7506], ["O", 0.274, 0.4461, 0.9582], ["Si", 0.0015, 0.7294, 0.7213], ["O", 0.7682, 0.4446, 0.5317], ["O", 0.6493, 0.8672, 0.682], ["O", 0.2818, 0.5799, 0.6229], ["Ca", 0.3546, 0.6293, 0.5603], ["Ca", 0.6575, 0.0335, 0.7224], ["Ca", 0.8521, 0.1969, 0.8443], ["O", 0.1342, 0.6605, 0.7183], ["Ca", 0.2421, 0.5452, 0.7693], ["Ca", 0.8864, 0.3061, 0.5063], ["O", 0.9766, 0.8171, 0.6821]]}, "structure_after_r2scan": {"lattice_angstrom": [[10.88, 0.0, 0.0], [0.0, 10.88, 0.0], [0.0, 0.0, 32.943]], "sites_fractional": [["Si", 0.0259, 0.0241, 0.4146], ["Si", 0.242, 0.2227, 0.4126], ["Si", 0.9855, 0.4781, 0.4126], ["Si", 0.2654, 0.7754, 0.4128], ["Si", 0.475, 0.9761, 0.411], ["Si", 0.7726, 0.2717, 0.41], ["Si", 0.517, 0.5181, 0.4147], ["Si", 0.7296, 0.7257, 0.4154], ["Si", 0.1314, 0.3713, 0.3736], ["Si", 0.3737, 0.118, 0.369], ["Si", 0.1258, 0.881, 0.3717], ["Si", 0.3726, 0.6258, 0.3742], ["Si", 0.6209, 0.3744, 0.3727], ["Si", 0.8811, 0.1255, 0.3724], ["Si", 0.6285, 0.8736, 0.3741], ["Si", 0.8786, 0.6264, 0.3739], ["Si", 0.0026, 0.2519, 0.3303], ["Si", 0.2484, 0.9978, 0.3282], ["Si", 0.0017, 0.7509, 0.3313], ["Si", 0.2499, 0.5015, 0.3315], ["Si", 0.5005, 0.2479, 0.3304], ["Si", 0.7505, 0.0015, 0.3317], ["Si", 0.5003, 0.7496, 0.3314], ["Si", 0.7505, 0.5005, 0.3312], ["Si", 0.125, 0.125, 0.289], ["Si", 0.375, 0.375, 0.289], ["Si", 0.125, 0.625, 0.289], ["Si", 0.375, 0.875, 0.289], ["Si", 0.625, 0.125, 0.289], ["Si", 0.875, 0.375, 0.289], ["Si", 0.625, 0.625, 0.289], ["Si", 0.875, 0.875, 0.289], ["Si", 0.0, 0.0, 0.2477], ["Si", 0.25, 0.25, 0.2477], ["Si", 0.0, 0.5, 0.2477], ["Si", 0.25, 0.75, 0.2477], ["Si", 0.5, 0.0, 0.2477], ["Si", 0.75, 0.25, 0.2477], ["Si", 0.5, 0.5, 0.2477], ["Si", 0.75, 0.75, 0.2477], ["Si", 0.125, 0.375, 0.2064], ["Si", 0.375, 0.125, 0.2064], ["Si", 0.125, 0.875, 0.2064], ["Si", 0.375, 0.625, 0.2064], ["Si", 0.625, 0.375, 0.2064], ["Si", 0.875, 0.125, 0.2064], ["Si", 0.625, 0.875, 0.2064], ["Si", 0.875, 0.625, 0.2064], ["Si", 0.0, 0.25, 0.1651], ["Si", 0.25, 0.0, 0.1651], ["Si", 0.0, 0.75, 0.1651], ["Si", 0.25, 0.5, 0.1651], ["Si", 0.5, 0.25, 0.1651], ["Si", 0.75, 0.0, 0.1651], ["Si", 0.5, 0.75, 0.1651], ["Si", 0.75, 0.5, 0.1651], ["Si", 0.125, 0.125, 0.1238], ["Si", 0.375, 0.375, 0.1238], ["Si", 0.125, 0.625, 0.1238], ["Si", 0.375, 0.875, 0.1238], ["Si", 0.625, 0.125, 0.1238], ["Si", 0.875, 0.375, 0.1238], ["Si", 0.625, 0.625, 0.1238], ["Si", 0.875, 0.875, 0.1238], ["Si", 0.0016, 0.9986, 0.0813], ["Si", 0.2494, 0.2487, 0.0818], ["Si", 0.9986, 0.5014, 0.0812], ["Si", 0.2473, 0.7505, 0.0816], ["Si", 0.5053, 0.9961, 0.0834], ["Si", 0.7436, 0.256, 0.084], ["Si", 0.4985, 0.5005, 0.0815], ["Si", 0.7524, 0.7504, 0.0808], ["Si", 0.1227, 0.3719, 0.0391], ["Si", 0.3762, 0.1168, 0.0438], ["Si", 0.1212, 0.8702, 0.0375], ["Si", 0.3729, 0.624, 0.0396], ["Si", 0.6179, 0.3733, 0.0394], ["Si", 0.8699, 0.1314, 0.0451], ["Si", 0.6325, 0.8796, 0.0387], ["Si", 0.8784, 0.6302, 0.0377], ["Si", 0.9633, 0.2718, 0.0016], ["Si", 0.2748, 0.9749, 0.0016], ["Si", 0.0207, 0.7302, 0.9914], ["Si", 0.2254, 0.5188, 0.9991], ["Si", 0.5099, 0.2211, 0.001], ["Si", 0.7364, 0.0364, 0.9998], ["Si", 0.484, 0.7708, 0.0017], ["Si", 0.766, 0.4829, 0.0016], ["O", 0.5012, 0.5061, 0.5595], ["Ca", 0.942, 0.1927, 0.7377], ["O", 0.0321, 0.4784, 0.7799], ["O", 0.995, 0.1994, 0.9583], ["Ca", 0.8758, 0.5419, 0.5825], ["O", 0.6564, 0.6467, 0.8904], ["Ca", 0.2315, 0.2291, 0.9428], ["O", 0.7362, 0.8021, 0.7817], ["O", 0.7898, 0.3141, 0.7823], ["Si", 0.1692, 0.4942, 0.6228], ["O", 0.8712, 0.3834, 0.9868], ["Ca", 0.0935, 0.0415, 0.8375], ["O", 0.538, 0.2114, 0.5098], ["O", 0.9377, 0.0332, 0.6381], ["O", 0.7203, 0.218, 0.4542], ["O", 0.4961, 0.4963, 0.4624], ["Ca", 0.3656, 0.3908, 0.5015], ["O", 0.1533, 0.9248, 0.6388], ["O", 0.2021, 0.1889, 0.8765], ["Ca", 0.2832, 0.0567, 0.7329], ["O", 0.3546, 0.3708, 0.8868], ["Ca", 0.3071, 0.081, 0.6314], ["Si", 0.8878, 0.1261, 0.9294], ["O", 0.6355, 0.9613, 0.5781], ["O", 0.2341, 0.5517, 0.5063], ["Ca", 0.5965, 0.732, 0.8303], ["Ca", 0.3562, 0.097, 0.5028], ["Ca", 0.6357, 0.3386, 0.5593], ["O", 0.4769, 0.1366, 0.7534], ["Si", 0.2368, 0.3428, 0.7001], ["O", 0.3195, 0.2262, 0.6844], ["O", 0.6643, 0.9092, 0.864], ["Si", 0.3529, 0.4941, 0.9163], ["Si", 0.0457, 0.3688, 0.8139], ["O", 0.2201, 0.401, 0.5876], ["Ca", 0.7872, 0.8611, 0.6275], ["O", 0.2169, 0.8631, 0.8627], ["Si", 0.4982, 0.8932, 0.5722], ["O", 0.7731, 0.1693, 0.5689], ["O", 0.8654, 0.9415, 0.5579], ["O", 0.0319, 0.2238, 0.8012], ["Ca", 0.5782, 0.261, 0.906], ["O", 0.0366, 0.5202, 0.4581], ["O", 0.9652, 0.8221, 0.7619], ["O", 0.5468, 0.7205, 0.9594], ["O", 0.2492, 0.9638, 0.7921], ["Ca", 0.6671, 0.6524, 0.7252], ["O", 0.3795, 0.8701, 0.9846], ["O", 0.1334, 0.1713, 0.5998], ["Si", 0.1242, 0.6236, 0.4843], ["Si", 0.1502, 0.2824, 0.5663], ["Ca", 0.5879, 0.5775, 0.6231], ["O", 0.8741, 0.6436, 0.7195], ["Si", 0.8443, 0.9092, 0.7784], ["Si", 0.6023, 0.6071, 0.933], ["O", 0.0995, 0.3067, 0.7116], ["O", 0.5894, 0.1152, 0.8252], ["Si", 0.715, 0.3527, 0.6677], ["Ca", 0.6195, 0.6115, 0.5089], ["O", 0.9263, 0.6744, 0.8618], ["Ca", 0.3496, 0.928, 0.913], ["O", 0.3729, 0.2232, 0.8223], ["Si", 0.3039, 0.8585, 0.8211], ["O", 0.035, 0.6978, 0.5142], ["O", 0.1868, 0.7183, 0.4505], ["O", 0.3205, 0.2561, 0.4519], ["O", 0.4938, 0.7849, 0.5393], ["Ca", 0.9174, 0.2449, 0.6175], ["O", 0.1319, 0.127, 0.4267], ["O", 0.2406, 0.2358, 0.5312], ["O", 0.958, 0.3897, 0.8526], ["O", 0.8949, 0.9662, 0.8205], ["O", 0.9836, 0.773, 0.9465], ["O", 0.3914, 0.9975, 0.5681], ["Si", 0.6853, 0.3977, 0.8033], ["O", 0.397, 0.938, 0.6819], ["O", 0.5517, 0.3372, 0.7868], ["O", 0.6243, 0.1293, 0.9869], ["O", 0.4765, 0.7011, 0.6835], ["O", 0.2974, 0.6164, 0.899], ["O", 0.127, 0.6218, 0.9829], ["O", 0.8184, 0.0178, 0.958], ["Ca", 0.2525, 0.7443, 0.6684], ["O", 0.5276, 0.0496, 0.4522], ["Ca", 0.1089, 0.6995, 0.8928], ["O", 0.1953, 0.391, 0.8271], ["O", 0.3308, 0.7243, 0.8027], ["Ca", 0.8883, 0.6287, 0.7968], ["O", 0.2353, 0.0324, 0.9584], ["O", 0.233, 0.4551, 0.6659], ["O", 0.3126, 0.4107, 0.7365], ["O", 0.7296, 0.3913, 0.6194], ["O", 0.7496, 0.7435, 0.4634], ["O", 0.4408, 0.2576, 0.96], ["O", 0.6854, 0.5449, 0.7917], ["Ca", 0.8529, 0.8623, 0.8863], ["Si", 0.4974, 0.1999, 0.7969], ["Si", 0.5527, 0.0003, 0.857], ["O", 0.0856, 0.04, 0.7073], ["O", 0.4976, 0.5002, 0.9298], ["Si", 0.6236, 0.1322, 0.4798], ["O", 0.7518, 0.6774, 0.6075], ["O", 0.6415, 0.4699, 0.6887], ["O", 0.7861, 0.2203, 0.9124], ["O", 0.3688, 0.8796, 0.4299], ["Si", 0.5012, 0.8392, 0.6668], ["O", 0.7167, 0.537, 0.957], ["O", 0.8537, 0.3209, 0.6833], ["Ca", 0.9877, 0.475, 0.6999], ["O", 0.6303, 0.2315, 0.6766], ["O", 0.8777, 0.3737, 0.4272], ["O", 0.0222, 0.4823, 0.629], ["O", 0.9539, 0.0562, 0.8929], ["Si", 0.7473, 0.0331, 0.553], ["O", 0.495, 0.0657, 0.8962], ["O", 0.0107, 0.3228, 0.5544], ["Ca", 0.4932, 0.333, 0.7168], ["Ca", 0.8946, 0.839, 0.4961], ["Ca", 0.8265, 0.5019, 0.8876], ["Ca", 0.0544, 0.9892, 0.5812], ["Si", 0.2769, 0.2912, 0.8523], ["O", 0.4803, 0.8214, 0.6169], ["O", 0.6247, 0.6209, 0.4127], ["O", 0.9728, 0.9704, 0.4557], ["Si", 0.0376, 0.9683, 0.6684], ["O", 0.6852, 0.3748, 0.8523], ["O", 0.7085, 0.0334, 0.5046], ["O", 0.4449, 0.9047, 0.8388], ["O", 0.8121, 0.0178, 0.7464], ["O", 0.2706, 0.4487, 0.9566], ["Si", 0.9823, 0.7464, 0.7194], ["O", 0.7665, 0.4692, 0.5286], ["O", 0.6402, 0.8807, 0.6774], ["O", 0.2215, 0.6304, 0.6131], ["Ca", 0.3429, 0.6385, 0.5569], ["Ca", 0.6377, 0.0569, 0.7141], ["Ca", 0.8384, 0.2021, 0.8413], ["O", 0.1152, 0.6783, 0.7171], ["Ca", 0.2296, 0.5617, 0.7736], ["Ca", 0.9019, 0.359, 0.4988], ["O", 0.9637, 0.8372, 0.6799]]}, "definitions": "The barrier for holes is the channel's valence edge less the insulator's, and that for electrons is the insulator's conduction edge less the channel's. By our own rule, the glass's valence edge passes over one filled level for every 20 anions, which in oxides usually puts it 0.2 to 0.7 eV under the highest, and with nitrogen can put it further. Its conduction edge passes over up to as many empty levels that are spread over fewer than ten atoms.", "run_times": ["r²SCAN and HSE06 on the channel's crystal in our DFT code (8 atoms): 26 s on 16 vCPUs (Intel Xeon).", "melt, quench and vibrations of the glass with PET-MAD, 6 runs (113 atoms): 1,828 to 2,548 s each on 4 vCPUs (AMD EPYC).", "r²SCAN relaxation of the glass in our DFT code, 6 runs (113 atoms): 233 to 663 s each on 16 vCPUs (AMD EPYC, Intel Xeon).", "levels of the glass in our DFT code, once with HSE06 and twice with dielectric-dependent PBE0, 6 runs (113 atoms): 206 to 513 s each on 16 vCPUs (AMD EPYC, Intel Xeon).", "melt and quench of the insulator on the channel with PET-MAD, 10 runs (229 atoms): 479 to 1,027 s each on 16 vCPUs (Intel Xeon).", "r²SCAN relaxation of the stack in our DFT code, 10 runs (229 atoms): 150 to 307 s each on 16 vCPUs (AMD EPYC, Intel Xeon)."]}